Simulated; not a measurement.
{"formula": "MgTaCoRu", "space_group": "F-43m", "property": "plasma frequency and Fermi velocity", "method": {"name": "r²SCAN", "program": "The DFT code and BoltzTraP2 26.3.1", "known_error": "In our tests on 28 metals, its plasma frequencies missed the measured ones by 13% in the median and were mostly too high, most of all in the magnets Fe and FeSn, at 1.7 and 2.6 times the measured."}, "notes": ["BoltzTraP2 interpolated the bands from 168 irreducible k-points. The sums over the Fermi surface are at 300 K, without spin–orbit coupling. The plasma frequency is Drude's, unscreened. All electrons are taken to have one mean free path λ, which isn't calculated. Correlations that make electrons heavier are left out.", "These are the figures of the magnetic order that is given, and can change much with that order.", "The remaining notes are on the crystal's structure and ground state.", "r²SCAN puts the magnetic metals Cr, Fe and Co too low in energy beside many of their compounds, so one that has been made can seem unstable, most of all where that element is among its competing phases."], "caution": "The crystal's structure or ground state is in some doubt; see the notes after the results.", "values": {"plasma_frequency_eV": 2.27, "rms_fermi_velocity_1e5_m_per_s": 4.03, "resistivity_times_mean_free_path_1e-16_ohm_m2": 40.8}, "structure": {"cell": {"a": 6.118}, "sites": [["Mg", "4a", 0, 0, 0], ["Ta", "4b", 0.5, 0.5, 0.5], ["Co", "4c", 0.25, 0.25, 0.25], ["Ru", "4d", 0.75, 0.75, 0.75]], "relaxed_in": "r²SCAN", "starting_structure": "a calculated one from the Alexandria database"}, "ground_state": {"method": "r²SCAN", "program": "dft", "energy_above_hull_meV_per_atom": 38, "magnetic_order": "antiferromagnetic"}, "notes_on_the_results": {"notes": ["On their own k-mesh, these sums have 0.17 states per eV and atom at the Fermi level.", "The remaining notes are on the crystal's structure and ground state.", "DFT often gives a metal weak moments that the real one lacks, so this one's may not be real."]}, "run_times": {"this_property": ["r²SCAN single point with band energies, 3 runs (8 atoms, 2,048 k-points, spin-polarised): from 36 s (bands at 75 k-points) to 55 s (bands at 320 k-points) on 16 vCPUs (AMD EPYC), summing to 2.2 min.", "BoltzTraP2, band interpolation and Boltzmann transport, 2 runs (8 atoms, 14 bands): 5 s (75 irreducible k-points) and 6 s (168 irreducible k-points) on 4 vCPUs (AMD EPYC).", "Together these used 36 vCPU-minutes."]}}